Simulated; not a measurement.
{"material": "amorphous Ti₀.₈Y₀.₂O₁.₉ on monolayer MoS₂", "family": "amorphous insulators on monolayer channels", "design": {"channel": "MoS2", "host": "Ti", "guest": "Y", "share": 0.2, "nitrogen": 0}, "what": "one periodic stack of amorphous Ti₀.₈Y₀.₂O₁.₉ and monolayer MoS₂, with two interfaces", "formula": "Mo12Ti32Y8H8O80S24", "method": "A stack is periodic, with one perfect trigonal prismatic sheet of 12 formula units between the two faces of a film of the insulator. The film was melted and quenched alone by the learned potential PET-MAD, with every mass set to 25 u, and four hydrogens on each face, which extra anions balance (two H₂O in an oxide). Restraints kept it within 21 Å, the anions apart, and each hydrogen on an anion near its face. That potential, with D3's dispersion, laid the sheet on the film and set the stack's height. Then r²SCAN+rVV10 relaxed its atoms for up to about eight steps at Γ, and r²SCAN at one other k-point lined up the sheet and the film's middle by the potentials at their atoms. The insulator's edges are medians over 6 cells of the glass alone, which PET-MAD quenched and r²SCAN relaxed. They are from PBE0 with 1/ε∞ of exact exchange, in one snapshot of PET-MAD's zero-point and 300 K vibrations. The sheet is cut from the 2H crystal, as r²SCAN+rVV10 relaxes that. Its edges are the free sheet's in HSE06, each moved as spin–orbit coupling moves r²SCAN's. The code is our DFT code, but for the crystal, the spin–orbit shifts and the glass's ε∞, which are VASP's.", "check_against_measurements": {"summary": "This method failed its check, against 20 barriers for holes by photoemission on MoS₂ and WS₂ of one or more layers. A change of insulator was 1.31 eV off (root mean square), where 0.5 was allowed and predicting no change gives 1.28. The values were 1.0 eV off, and the worst, one each of TiO₂ and ZnO, 2.5 eV. Three changes of channel on silica were 0.95 eV off, against 0.57. Six conduction edges by internal photoemission were from 0.4 eV too low to 1.4 eV too high. These figures are from before hydrogen was tethered to the anions in the melt. The channel's gap, which the barrier for electrons subtracts, is unchecked, as are the density, the permittivity and the bonds.", "properties": {}}, "caveats": ["The barriers rest on the dipoles of the film's faces, which the potential and the assumed amount of hydrogen set, and the standard errors leave that out. The potential feels no long-range field, and nothing keeps a film unpolarised. So a stack's barriers are for the film's middle, between faces whose own can differ by 2 eV. An insulator that is grown on a sheet may meet it quite differently, and its screening of the sheet's gap isn't included.", "A stack has a gap if r²SCAN gives it over 0.3 eV at its one k-point. The others are averaged in, and the mean is unsound if they are the majority.", "By our own rule, a cell is partly crystallised if its cations' strongest Bragg peak is over half a perfect crystal's. Glassy ones have 0.15 to 0.4 of it, and some lie between.", "The hybrid's gaps of these glasses can miss those of real films by about 2 eV either way. Silica's is 9.9 eV against a measured 8.9 (Afanas'ev and Stesmans, 2000).", "The quick quench leaves defects in some films, such as molecules of water, or silicon with under four anions."], "against_photoemission": "This very pair wasn't compared. In the check's TiO₂ on monolayer MoS₂, the barrier for holes is within 0.1 eV of one group's measured value. In the check's TiO₂ on multilayer MoS₂, the barrier for holes is 2.49 eV above one group's measured value. Those two groups' measurements conflict by about 2.5 eV, once the calculated change with thickness is allowed for. This design may miss by another amount.", "this_stack": {"electron_barrier_ev": 0.828, "hole_barrier_ev": 2.009, "r2scan_gap_at_one_k_point_ev": 2.016}, "mean_of_all_stacks": {"electron_barrier_ev": 1.047, "hole_barrier_ev": 1.788, "percent_with_a_gap": 100.0}, "partly_crystallised": false, "strongest_bragg_peak_of_the_cations": 0.295, "closest_pair_across_without_hydrogen": {"atoms": "S–O", "angstrom": 2.89}, "hydrogens_on_no_anion": 0, "oxygens_with_two_or_more_hydrogens": 0, "quench_ps": 14.4, "structure_from_learned_potential": {"lattice_angstrom": [[11.0, 0.0, 0.0], [-5.5, 9.526, 0.0], [0.0, 0.0, 24.119]], "sites_fractional": [["Mo", 0.1459, 0.6581, 0.0577], ["S", 0.8122, 0.3258, 0.994], ["S", 0.8135, 0.3257, 0.1224], ["Mo", 0.3134, 0.9929, 0.0577], ["S", 0.9795, 0.6582, 0.9935], ["S", 0.9801, 0.6591, 0.1223], ["Mo", 0.1479, 0.1604, 0.0572], ["S", 0.814, 0.8259, 0.9936], ["S", 0.813, 0.8248, 0.122], ["Mo", 0.3128, 0.4915, 0.0568], ["S", 0.9804, 0.1579, 0.9938], ["S", 0.9817, 0.1606, 0.1218], ["Mo", 0.4805, 0.825, 0.0574], ["S", 0.1461, 0.4922, 0.993], ["S", 0.1474, 0.4924, 0.1221], ["Mo", 0.4802, 0.3261, 0.0578], ["S", 0.1472, 0.9925, 0.993], ["S", 0.1468, 0.9948, 0.1213], ["Mo", 0.6457, 0.6578, 0.0576], ["S", 0.3143, 0.326, 0.9928], ["S", 0.3135, 0.3269, 0.1219], ["Mo", 0.8141, 0.9927, 0.0582], ["S", 0.4802, 0.6587, 0.9926], ["S", 0.4775, 0.657, 0.121], ["Mo", 0.6467, 0.1587, 0.0582], ["S", 0.3132, 0.8256, 0.9934], ["S", 0.314, 0.8255, 0.1217], ["Mo", 0.8131, 0.4923, 0.0582], ["S", 0.4806, 0.1592, 0.9935], ["S", 0.4798, 0.1592, 0.1225], ["Mo", 0.9807, 0.8256, 0.0578], ["S", 0.6472, 0.492, 0.9934], ["S", 0.6465, 0.4928, 0.1226], ["Mo", 0.9803, 0.3256, 0.0577], ["S", 0.648, 0.9932, 0.9935], ["S", 0.6467, 0.9915, 0.1225], ["Ti", 0.04, 0.4114, 0.5452], ["Ti", 0.2804, 0.1424, 0.5521], ["Ti", 0.6257, 0.8236, 0.3713], ["O", 0.4746, 0.2822, 0.515], ["O", 0.179, 0.4429, 0.59], ["O", 0.5881, 0.7292, 0.2266], ["O", 0.0358, 0.854, 0.4256], ["O", 0.5724, 0.9239, 0.8286], ["O", 0.4107, 0.5023, 0.6619], ["Y", 0.9348, 0.1103, 0.3249], ["O", 0.2732, 0.8363, 0.574], ["O", 0.4353, 0.7704, 0.5036], ["O", 0.012, 0.2694, 0.6797], ["O", 0.268, 0.2559, 0.6042], ["O", 0.0068, 0.5702, 0.5597], ["Ti", 0.932, 0.4137, 0.3742], ["Ti", 0.0774, 0.7152, 0.4004], ["O", 0.4587, 0.8376, 0.3725], ["O", 0.725, 0.9316, 0.5206], ["O", 0.1419, 0.2706, 0.2785], ["O", 0.1223, 0.5749, 0.3659], ["O", 0.5824, 0.4189, 0.2958], ["O", 0.3486, 0.2502, 0.8601], ["O", 0.3197, 0.0805, 0.3916], ["O", 0.8762, 0.8541, 0.7133], ["Ti", 0.3556, 0.2028, 0.6672], ["Ti", 0.5124, 0.4966, 0.4626], ["Ti", 0.9159, 0.7116, 0.7229], ["O", 0.1257, 0.4616, 0.4766], ["O", 0.7621, 0.3971, 0.3499], ["O", 0.3229, 0.579, 0.2758], ["O", 0.5336, 0.3364, 0.6642], ["O", 0.822, 0.6022, 0.7772], ["Ti", 0.5707, 0.2862, 0.342], ["Ti", 0.2678, 0.9725, 0.7503], ["O", 0.3146, 0.3887, 0.4702], ["O", 0.2363, 0.7794, 0.4486], ["O", 0.9405, 0.667, 0.3412], ["Ti", 0.1424, 0.6029, 0.7504], ["O", 0.7255, 0.4503, 0.5758], ["Ti", 0.2015, 0.3761, 0.657], ["Ti", 0.6194, 0.2536, 0.5571], ["O", 0.4363, 0.4488, 0.7735], ["O", 0.4076, 0.1955, 0.7489], ["Y", 0.9323, 0.9982, 0.5562], ["Y", 0.6526, 0.3876, 0.7465], ["O", 0.5245, 0.0614, 0.5051], ["O", 0.7249, 0.7712, 0.605], ["O", 0.081, 0.1426, 0.3987], ["O", 0.9665, 0.2178, 0.516], ["O", 0.6517, 0.1383, 0.6035], ["O", 0.1283, 0.774, 0.7534], ["O", 0.877, 0.01, 0.233], ["Ti", 0.7416, 0.8173, 0.2586], ["Y", 0.3088, 0.6208, 0.4276], ["O", 0.7528, 0.9569, 0.4115], ["O", 0.9191, 0.7322, 0.5286], ["O", 0.7071, 0.9324, 0.3088], ["O", 0.0243, 0.5491, 0.69], ["O", 0.2231, 0.2388, 0.7039], ["O", 0.6915, 0.7022, 0.3332], ["Ti", 0.1268, 0.289, 0.4535], ["Ti", 0.4629, 0.1697, 0.4506], ["Ti", 0.2957, 0.2551, 0.7896], ["O", 0.5214, 0.637, 0.4199], ["Ti", 0.1763, 0.4447, 0.3125], ["O", 0.8449, 0.1233, 0.7785], ["Ti", 0.8934, 0.5003, 0.6374], ["O", 0.9456, 0.5542, 0.4388], ["Ti", 0.3546, 0.8847, 0.5072], ["O", 0.5339, 0.5895, 0.5342], ["Ti", 0.1516, 0.0347, 0.4297], ["O", 0.1594, 0.0428, 0.7815], ["O", 0.0166, 0.9594, 0.3114], ["O", 0.9357, 0.2647, 0.8872], ["O", 0.2629, 0.9979, 0.6779], ["Ti", 0.8188, 0.2017, 0.6557], ["O", 0.5952, 0.7332, 0.7169], ["O", 0.8947, 0.3397, 0.6007], ["Y", 0.4588, 0.9712, 0.6461], ["O", 0.1333, 0.1293, 0.4958], ["O", 0.842, 0.7023, 0.2535], ["O", 0.5662, 0.1242, 0.4022], ["Ti", 0.7014, 0.8652, 0.6639], ["O", 0.3443, 0.6834, 0.7778], ["Ti", 0.4235, 0.5813, 0.7324], ["O", 0.22, 0.4128, 0.3797], ["Y", 0.001, 0.0826, 0.7297], ["O", 0.207, 0.847, 0.3369], ["O", 0.6689, 0.0232, 0.6947], ["O", 0.6622, 0.2205, 0.7941], ["O", 0.7003, 0.5444, 0.4666], ["Ti", 0.8381, 0.5457, 0.5034], ["Ti", 0.578, 0.7764, 0.5491], ["Ti", 0.0445, 0.8261, 0.2909], ["O", 0.7807, 0.3234, 0.6911], ["O", 0.9754, 0.3505, 0.309], ["Ti", 0.974, 0.2855, 0.8142], ["O", 0.4812, 0.1058, 0.3031], ["O", 0.0303, 0.4716, 0.798], ["O", 0.411, 0.1265, 0.5982], ["O", 0.2878, 0.0255, 0.4881], ["Y", 0.7423, 0.114, 0.4673], ["O", 0.1182, 0.9727, 0.5777], ["O", 0.227, 0.5102, 0.7115], ["O", 0.534, 0.828, 0.6169], ["O", 0.9972, 0.7268, 0.641], ["Ti", 0.0709, 0.7804, 0.5761], ["Ti", 0.7536, 0.5854, 0.3125], ["Ti", 0.6325, 0.0574, 0.7729], ["O", 0.5104, 0.336, 0.4076], ["O", 0.743, 0.311, 0.4985], ["O", 0.1443, 0.8689, 0.2266], ["Y", 0.6013, 0.5358, 0.6168], ["O", 0.9103, 0.2605, 0.4087], ["O", 0.1217, 0.2619, 0.7994], ["O", 0.8663, 0.0357, 0.6374], ["Ti", 0.3982, 0.9717, 0.3533], ["O", 0.4386, 0.9701, 0.7435], ["O", 0.7729, 0.5576, 0.6767], ["H", 0.2192, 0.2543, 0.2731], ["H", 0.9602, 0.0284, 0.213], ["H", 0.2083, 0.8379, 0.2155], ["H", 0.4135, 0.6326, 0.2564], ["H", 0.4078, 0.7668, 0.7992], ["H", 0.6314, 0.9285, 0.8589], ["H", 0.9851, 0.343, 0.9121], ["H", 0.3053, 0.1714, 0.8849]]}, "structure_after_r2scan": {"lattice_angstrom": [[11.0, 0.0, 0.0], [-5.5, 9.526, 0.0], [0.0, 0.0, 24.119]], "sites_fractional": [["Mo", 0.1201, 0.6577, 0.0549], ["S", 0.7863, 0.3252, 0.9909], ["S", 0.7873, 0.3248, 0.1202], ["Mo", 0.2872, 0.9919, 0.0553], ["S", 0.9534, 0.6579, 0.9904], ["S", 0.9546, 0.6587, 0.12], ["Mo", 0.1208, 0.1585, 0.0551], ["S", 0.7869, 0.8247, 0.9906], ["S", 0.7876, 0.8237, 0.1199], ["Mo", 0.287, 0.4916, 0.0544], ["S", 0.9539, 0.1566, 0.9913], ["S", 0.9545, 0.1595, 0.1199], ["Mo", 0.4544, 0.8244, 0.0549], ["S", 0.1197, 0.4911, 0.9899], ["S", 0.1209, 0.4915, 0.1196], ["Mo", 0.4544, 0.325, 0.0555], ["S", 0.121, 0.9919, 0.9902], ["S", 0.12, 0.9927, 0.1195], ["Mo", 0.6199, 0.6576, 0.0553], ["S", 0.2877, 0.3242, 0.9904], ["S", 0.2874, 0.3259, 0.12], ["Mo", 0.7875, 0.9912, 0.0558], ["S", 0.4544, 0.6583, 0.9899], ["S", 0.452, 0.6568, 0.1193], ["Mo", 0.6204, 0.1576, 0.0555], ["S", 0.2874, 0.8252, 0.9903], ["S", 0.2877, 0.8242, 0.1194], ["Mo", 0.7872, 0.4921, 0.0555], ["S", 0.4542, 0.1581, 0.9908], ["S", 0.4538, 0.1579, 0.1203], ["Mo", 0.9542, 0.8249, 0.055], ["S", 0.6205, 0.4914, 0.9906], ["S", 0.6205, 0.4919, 0.1205], ["Mo", 0.9539, 0.3247, 0.0551], ["S", 0.6217, 0.9917, 0.9905], ["S", 0.6204, 0.9905, 0.1203], ["Ti", 0.0453, 0.409, 0.5458], ["Ti", 0.2893, 0.1427, 0.5523], ["Ti", 0.6355, 0.824, 0.3709], ["O", 0.483, 0.2817, 0.5152], ["O", 0.1858, 0.4418, 0.5903], ["O", 0.5954, 0.7218, 0.225], ["O", 0.0452, 0.8527, 0.4274], ["O", 0.5861, 0.9236, 0.8285], ["O", 0.4199, 0.5032, 0.662], ["Y", 0.94, 0.1063, 0.3255], ["O", 0.2813, 0.8362, 0.5738], ["O", 0.4477, 0.7741, 0.5035], ["O", 0.0238, 0.2726, 0.6805], ["O", 0.2722, 0.2528, 0.6051], ["O", 0.0129, 0.567, 0.5611], ["Ti", 0.9412, 0.414, 0.3745], ["Ti", 0.0872, 0.7162, 0.3998], ["O", 0.4682, 0.8384, 0.3734], ["O", 0.7368, 0.9345, 0.5206], ["O", 0.15, 0.2647, 0.2822], ["O", 0.1315, 0.5733, 0.3667], ["O", 0.592, 0.4199, 0.2954], ["O", 0.3547, 0.2475, 0.8607], ["O", 0.3259, 0.0793, 0.3914], ["O", 0.886, 0.8537, 0.7148], ["Ti", 0.363, 0.2021, 0.6683], ["Ti", 0.5218, 0.4974, 0.4639], ["Ti", 0.925, 0.7112, 0.724], ["O", 0.1357, 0.4624, 0.4778], ["O", 0.7706, 0.3978, 0.35], ["O", 0.334, 0.5759, 0.2793], ["O", 0.5407, 0.3373, 0.6653], ["O", 0.8299, 0.6008, 0.7782], ["Ti", 0.5785, 0.2862, 0.3415], ["Ti", 0.2764, 0.973, 0.751], ["O", 0.3255, 0.3902, 0.4719], ["O", 0.2464, 0.7801, 0.4488], ["O", 0.951, 0.6661, 0.3405], ["Ti", 0.1525, 0.604, 0.7511], ["O", 0.7321, 0.4473, 0.578], ["Ti", 0.2136, 0.3785, 0.6569], ["Ti", 0.628, 0.2531, 0.5582], ["O", 0.4457, 0.4475, 0.7726], ["O", 0.4135, 0.1932, 0.7497], ["Y", 0.9425, 0.0029, 0.558], ["Y", 0.6585, 0.3893, 0.7475], ["O", 0.5347, 0.0645, 0.5061], ["O", 0.7342, 0.7746, 0.6052], ["O", 0.0848, 0.1415, 0.4007], ["O", 0.9748, 0.2167, 0.5167], ["O", 0.6593, 0.1405, 0.6058], ["O", 0.1367, 0.7739, 0.7539], ["O", 0.8901, 0.0075, 0.2346], ["Ti", 0.7473, 0.8132, 0.2577], ["Y", 0.3188, 0.6215, 0.4286], ["O", 0.764, 0.9613, 0.4098], ["O", 0.9248, 0.7274, 0.5296], ["O", 0.7107, 0.9276, 0.3076], ["O", 0.0339, 0.5509, 0.6908], ["O", 0.2327, 0.2411, 0.705], ["O", 0.7018, 0.7009, 0.3335], ["Ti", 0.1368, 0.2907, 0.4544], ["Ti", 0.4695, 0.1701, 0.4503], ["Ti", 0.3004, 0.2512, 0.791], ["O", 0.5316, 0.6375, 0.4208], ["Ti", 0.1848, 0.4406, 0.3145], ["O", 0.8543, 0.1316, 0.7726], ["Ti", 0.9011, 0.4993, 0.6387], ["O", 0.9549, 0.555, 0.4393], ["Ti", 0.3644, 0.8859, 0.5071], ["O", 0.5454, 0.5913, 0.535], ["Ti", 0.1585, 0.0343, 0.4299], ["O", 0.1665, 0.044, 0.781], ["O", 0.0229, 0.9558, 0.3165], ["O", 0.9176, 0.2511, 0.8835], ["O", 0.2697, 0.9977, 0.6783], ["Ti", 0.8303, 0.2044, 0.6594], ["O", 0.6034, 0.7334, 0.717], ["O", 0.9042, 0.3379, 0.6031], ["Y", 0.4651, 0.9708, 0.6463], ["O", 0.1448, 0.1314, 0.4965], ["O", 0.8521, 0.7034, 0.2531], ["O", 0.5733, 0.1239, 0.4031], ["Ti", 0.7073, 0.8671, 0.6645], ["O", 0.3535, 0.6821, 0.7798], ["Ti", 0.4324, 0.5811, 0.7335], ["O", 0.2283, 0.4105, 0.3821], ["Y", 0.0095, 0.0821, 0.7299], ["O", 0.2145, 0.8447, 0.338], ["O", 0.6721, 0.0207, 0.6946], ["O", 0.6649, 0.2179, 0.7941], ["O", 0.707, 0.5376, 0.4676], ["Ti", 0.8472, 0.5413, 0.5037], ["Ti", 0.5902, 0.7784, 0.5492], ["Ti", 0.0532, 0.8283, 0.2907], ["O", 0.7901, 0.3273, 0.6926], ["O", 0.9842, 0.3472, 0.3102], ["Ti", 0.9799, 0.286, 0.8133], ["O", 0.4907, 0.1066, 0.304], ["O", 0.0381, 0.4723, 0.7984], ["O", 0.4185, 0.1269, 0.5989], ["O", 0.2967, 0.0257, 0.4881], ["Y", 0.7514, 0.1143, 0.4678], ["O", 0.1252, 0.9715, 0.5772], ["O", 0.2381, 0.5145, 0.7111], ["O", 0.5431, 0.8301, 0.6163], ["O", 0.0059, 0.7279, 0.6416], ["Ti", 0.0775, 0.7792, 0.5762], ["Ti", 0.7638, 0.5848, 0.3118], ["Ti", 0.6392, 0.0565, 0.7733], ["O", 0.5165, 0.3346, 0.4072], ["O", 0.7592, 0.314, 0.5011], ["O", 0.1584, 0.8903, 0.2283], ["Y", 0.6123, 0.5387, 0.6181], ["O", 0.9193, 0.2637, 0.4108], ["O", 0.1275, 0.2597, 0.8014], ["O", 0.8756, 0.0369, 0.6401], ["Ti", 0.4065, 0.9708, 0.3539], ["O", 0.4451, 0.9686, 0.7435], ["O", 0.7818, 0.559, 0.6776], ["H", 0.2263, 0.2468, 0.2766], ["H", 0.9741, 0.029, 0.2144], ["H", 0.2146, 0.8604, 0.2078], ["H", 0.4215, 0.6265, 0.2578], ["H", 0.418, 0.7643, 0.8017], ["H", 0.6139, 0.9379, 0.8669], ["H", 0.8932, 0.3077, 0.9068], ["H", 0.311, 0.2339, 0.8967]]}, "definitions": "The barrier for holes is the channel's valence edge less the insulator's, and that for electrons is the insulator's conduction edge less the channel's. By our own rule, the glass's valence edge passes over one filled level for every 20 anions, which in oxides usually puts it 0.2 to 0.7 eV under the highest, and with nitrogen can put it further. Its conduction edge passes over up to as many empty levels that are spread over fewer than ten atoms.", "run_times": ["r²SCAN and HSE06 on the channel in our DFT code, 2 runs (3 to 12 atoms): 8 to 30 s each on 16 vCPUs (AMD EPYC, Intel Xeon).", "melt, quench and vibrations of the glass with PET-MAD, 6 runs (116 atoms): 1,840 to 1,941 s each on 4 vCPUs (AMD EPYC).", "r²SCAN relaxation of the glass in our DFT code, 6 runs (116 atoms): 172 to 366 s each on 16 vCPUs (AMD EPYC).", "levels of the glass in our DFT code, once with HSE06 and twice with dielectric-dependent PBE0, 6 runs (116 atoms): 298 to 775 s each on 16 vCPUs (AMD EPYC, Intel Xeon).", "melt and quench of the film with PET-MAD, 16 runs (128 atoms): 1,854 to 2,181 s each on 4 vCPUs (AMD EPYC).", "relaxation of the sheet on the film with PET-MAD and D3, 16 runs (164 atoms): 467 to 1,077 s each on 4 vCPUs (AMD EPYC).", "r²SCAN+rVV10 relaxation of the stack in our DFT code, 16 runs (164 atoms): 61 to 167 s each on 16 vCPUs (AMD EPYC, Intel Xeon)."]}